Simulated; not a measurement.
{"formula": "MnAgAu4Al2", "space_group": "R-3m", "property": "Bader charges", "method": {"name": "r²SCAN, with Bader's analysis of the density", "program": "our DFT code", "known_error": "In our tests on over 100 crystals, our DFT code's and VASP's mean charges of an element differed by 0.01 e in the median, and by about 0.3 e at most, in perchlorates, where our DFT code's match a calculation with all the electrons."}, "notes": ["Sites are numbered by element in the order of the structure's list, and are given only where an element's atoms differ by 0.05 e or more.", "A Bader charge is not an oxidation state: in a salt it's usually smaller, and in an alloy it also counts how the atoms share the space.", "Our own script averages the atoms' charges, and gives any maximum of the density on a bond between two like atoms of a non-metal or metalloid to those atoms.", "Electrons between the atoms, as in an electride, count as an atom's unless the density has a maximum there.", "The values leave out spin–orbit coupling.", "The remaining notes are on the crystal's structure and ground state.", "r²SCAN can give a metal moments that are too large, or that the real one lacks, and can choose the wrong order."], "values": {"mean_charges_e": {"Mn": 0.99, "Ag": 0.14, "Au": -1.15, "Al": 1.73}, "charges_of_unlike_sites_e": {"Au1": -1.18, "Au2": -1.12}, "mean_basin_volumes_Å3": {"Mn": 10.6, "Ag": 15.5, "Au": 22.4, "Al": 7.8}}, "structure": {"cell": {"a": 4.524, "c": 22.236}, "sites": [["Mn", "3a", 0, 0, 0], ["Ag", "3b", 0, 0, 0.5], ["Au", "6c", 0, 0, 0.1203], ["Au", "6c", 0, 0, 0.3701], ["Al", "6c", 0, 0, 0.2483]], "relaxed_in": "r²SCAN", "starting_structure": "a calculated one from the Alexandria database"}, "ground_state": {"method": "r²SCAN", "program": "our DFT code", "energy_above_hull_meV_per_atom": 38, "magnetic_order": "antiferromagnetic"}, "run_times": {"this_property": ["Our DFT code, r²SCAN single point with Bader charges (16 atoms, 432 k-points, spin-polarised): 45 s on 16 vCPUs (AMD EPYC)."]}}